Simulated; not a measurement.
{"formula": "VMn3Rh4", "space_group": "Pmmm", "property": "relaxed structure and formation energy", "method": {"name": "r²SCAN", "program": "dft", "known_error": "On magnetic metals in our tests, it missed measured formation enthalpies by 0.08 eV per atom and volumes by 2% on average. Its competing phases and elements may have used any of our builds. Put on one zero, their energies agreed within 0.13 meV per atom in nine of ten, but about one magnetic run in fifty ended in another state."}, "notes": ["A learned potential took the relaxation's first steps, and DFT finished it. No distortion of lower symmetry was looked for, except any that an order of spins or orbitals brings, so the crystal may be unstable against one.", "The hull is built from a list of measured and predicted phases of these elements, in the same method. Most of those were relaxed by a learned potential and then loosely by DFT, which in a few left the potential's cell as it was.", "In our tests the cohesive energies of 22 transition metals missed by 0.4 eV per atom on average, and a compound carries its elements' errors in proportion.", "The states at the Fermi level are averaged over about 0.1 eV.", "A label such as Mn1 counts that element's sites, in the structure's order.", "The formation energy is relative to bcc V, antiferromagnetic δ-Mn (lower in r²SCAN than its usual form) and fcc Rh.", "r²SCAN can give a metal moments that are too large, or that the real one lacks, and can choose the wrong order.", "r²SCAN's large moments on Mn made several metals' volumes over 5% too large in our tests."], "values": {"formation_energy_eV_per_atom": -0.458, "energy_above_hull_meV_per_atom": 18, "cohesive_energy_eV_per_atom": 4.97, "band_gap_eV": 0.0, "states_at_fermi_level_per_eV_per_atom": 0.43, "unenhanced_sommerfeld_coefficient_mJ_per_K2_per_mol_of_atoms": 1.02, "density_g_per_cm3": 9.33, "volume_Å3_per_atom": 13.95, "magnetic_order": "ferromagnetic", "kind_of_order_is_decided_in_this_method": true, "net_moment_μB_per_formula_unit": 14.13, "dimensions_of_bonding": 3, "is_polar": false, "nearest_neighbours_Å": {"V–Rh": 2.53, "Mn–Rh": 2.6}, "neighbours": {"V": "8 Rh (4 at 2.53 and 4 at 2.63 Å), 4 Mn at 3.04 Å and 2 V at 3.06 Å", "Mn1": "8 Rh (4 at 2.63 and 4 at 2.71 Å) and 6 Mn (4 at 3.00 and 2 at 3.06 Å)", "Mn2": "8 Rh (2 at 2.60 and 6 at 2.64 Å), 4 Mn (2 at 3.00 and 2 at 3.06 Å) and 2 V at 3.04 Å", "Rh1": "4 V at 2.63 Å, 4 Mn at 2.64 Å and 6 Rh (4 at 2.94 and 2 at 3.06 Å)", "Rh2": "8 Mn (4 at 2.60 and 4 at 2.63 Å) and 6 Rh (2 at 3.06 and 4 at 3.10 Å)", "Rh3": "2 V at 2.53 Å, 6 Mn (4 at 2.64 and 2 at 2.71 Å) and 6 Rh (2 at 2.94, 2 at 3.06 and 2 at 3.10 Å)"}, "lowest_mixture_of_other_formulas": [{"formula": "MnRh", "space_group": "Pm-3m", "share_of_atoms": 0.75, "formation_energy_eV_per_atom": -0.42, "structure_is_from": "the Materials Project"}, {"formula": "VRh", "space_group": "Cmmm", "share_of_atoms": 0.25, "formation_energy_eV_per_atom": -0.442, "structure_is_from": "the Materials Project"}], "energy_above_that_mixture_meV_per_atom": -33}, "structure": {"cell": {"a": 3.056, "b": 4.29, "c": 8.516}, "sites": [["V", "1a", 0, 0, 0], ["Mn", "1c", 0, 0, 0.5], ["Mn", "2r", 0, 0.5, 0.2531], ["Rh", "1f", 0.5, 0.5, 0], ["Rh", "1h", 0.5, 0.5, 0.5], ["Rh", "2s", 0.5, 0, 0.2366]], "relaxed_in": "r²SCAN", "before_relaxation": {"source": "a calculated one from the Alexandria database", "space_group": "Pmmm", "cell": {"a": 3.063, "b": 4.303, "c": 8.569}, "sites": [["V", "1a", 0, 0, 0], ["Mn", "1c", 0, 0, 0.5], ["Mn", "2r", 0, 0.5, 0.2514], ["Rh", "1f", 0.5, 0.5, 0], ["Rh", "1h", 0.5, 0.5, 0.5], ["Rh", "2s", 0.5, 0, 0.2411]]}}, "notes_on_the_results": {"notes": ["The crystal lies 18 meV per atom above another structure of this formula, one from our own calculations in space group Cmcm. That structure has a formation energy of −0.476 eV per atom and 14.0 Å³ per atom, and is listed with 16 atoms in its primitive cell. On its own mesh of k-points, that structure's gap is zero in r²SCAN."]}, "run_times": {"relaxation_and_ground_state": ["The learned potential PET-OMat, first guess at the structure, which DFT may not use (8 atoms): 12 s on 4 vCPUs (AMD EPYC).", "r²SCAN single point, 9 runs (spin-polarised): from 15 s (8 atoms, 80 k-points) to 41 s (16 atoms, 40 k-points) on 4 vCPUs, summing to 3.8 min.", "r²SCAN single point, 16 runs (spin-polarised): from 6 s to 61 s (both of those: 16 atoms, 224 k-points, light settings) on 16 vCPUs, summing to 6.5 min.", "r²SCAN relaxation, 5 runs (spin-polarised): from 16 s (8 atoms, 324 k-points, 6 steps) to 90 s (16 atoms, 196 k-points, 11 steps) on 16 vCPUs, summing to 4.3 min.", "r²SCAN single point with band energies (8 atoms, 800 k-points, bands at 345 k-points, spin-polarised): 21 s on 16 vCPUs (AMD EPYC).", "Together these used 3.2 vCPU-hours."]}}